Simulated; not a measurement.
{"formula": "Cu2CoGa", "space_group": "F-43m", "property": "orbital make-up of the electronic states", "method": {"name": "r²SCAN, with Löwdin's projections of the states", "program": "our DFT code", "known_error": "In our tests on 61 crystals, our DFT code and VASP agreed within 0.05 eV on a centre and 1 point on a share nine times in ten, but another choice of orbitals often changes a share by 10 to 60% of itself, and typically moves a centre by 0.1 eV, or by 0.3 for an early metal's d and 0.7 for a metal's p."}, "notes": ["Our DFT code projects the states on free atoms' orbitals, made orthogonal by Löwdin's method, and our own script averages over energy, so counts and shares are approximate.", "A shell's centre is the mean energy of the middle 80% of its filled states, over all its element's atoms, and its marks are the means around their 10% and 90% points. Its count includes its share of the bonds, so a formally empty shell has one too.", "Energies are from the Fermi level, and states are counted down to −12 eV, or −17 for Ga 4s and Ga 4p. A shell may have gaps between its marks, so its centre is a mean and needn't be a level. Weight in a distant band can pull a mark far out, and the centre too.", "Densities of states are of both spins, and are converged to about 5%, except beside narrow peaks and in dips. Those at the Fermi level are averaged over about 0.1 eV, so beside a steep edge they take in its tail.", "The rest of the states lies in shells that aren't named, such as most elements' outer s, or in no orbital, as between the atoms. Most metals' empty p shells aren't projected on, so their neighbours' counts and shares take in part of that weight.", "The remaining notes are on the crystal's structure and ground state.", "r²SCAN puts the magnetic metals Cr, Fe and Co too low in energy beside many of their compounds, so one that has been made can seem unstable, most of all where that element is among its competing phases.", "r²SCAN can give a metal moments that are too large, or that the real one lacks, and can choose the wrong order."], "values": {"filled_shells": {"Cu 3d": {"electrons_per_atom": 9.7, "centre_eV": -3.34, "lower_mark_eV": -4.6, "upper_mark_eV": -2.0}, "Co 3d": {"electrons_per_atom": 7.9, "centre_eV": -2.26, "lower_mark_eV": -4.3, "upper_mark_eV": -0.7}, "Ga 4s": {"electrons_per_atom": 1.3, "centre_eV": -7.48, "lower_mark_eV": -9.8, "upper_mark_eV": -2.2}, "Ga 4p": {"electrons_per_atom": 2.9, "centre_eV": -3.94, "lower_mark_eV": -7.0, "upper_mark_eV": -0.8}}, "states_at_the_fermi_level_per_eV_per_atom": 0.34, "mean_states_per_eV_per_atom_in_ranges_from_the_fermi_level": {"−1.5 to 0 eV": 0.7, "−0.3 to 0 eV": 0.5, "0 to 0.3 eV": 0.28, "0 to 1.5 eV": 0.41}, "shares_at_the_fermi_level_percent": {"Co 3d": 48, "Ga 4p": 19, "Cu 3d": 15, "Ga 4s": 3, "the rest": 14}, "states_at_the_fermi_level_per_eV_per_atom_of_its_element": {"Cu 3d": 0.1, "Co 3d": 0.65, "Ga 4s": 0.041, "Ga 4p": 0.26}}, "structure": {"cell": {"a": 5.765}, "sites": [["Cu", "4a", 0, 0, 0], ["Cu", "4c", 0.25, 0.25, 0.25], ["Co", "4b", 0.5, 0.5, 0.5], ["Ga", "4d", 0.75, 0.75, 0.75]], "relaxed_in": "r²SCAN", "starting_structure": "a calculated one from the Open Quantum Materials Database"}, "ground_state": {"method": "r²SCAN", "program": "our DFT code", "energy_above_hull_meV_per_atom": 61, "magnetic_order": "antiferromagnetic"}, "notes_on_the_results": {"notes": ["Within 1.5 eV of the Fermi level the density of states, per eV and atom and averaged over about 0.1 eV, is highest (0.97) at the lower end of that range. Within 1.5 eV of the Fermi level it is lowest (0.27) at +0.30 eV."]}, "run_times": {"this_property": ["Our DFT code, r²SCAN single point with density of states (8 atoms, 486 k-points, 3,072-point k-mesh for the density of states, spin-polarised): 67 s on 16 vCPUs (Intel Xeon)."]}}